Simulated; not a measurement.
{"property": "XPS core-level shifts at a defect", "host": "β-Ga₂O₃", "formula": "Ga2O3", "space_group": "C2/m", "defect": "P on a site of O", "symbol": "P_O(+1)", "charge": 1, "series": ["Core-level shifts of P in β-Ga₂O₃", "Core-level shifts of the host's atoms around a guest on a site of O in β-Ga₂O₃"], "method": "Every value is calculated by DFT, and not measured, in the plane-wave PAW program VASP 6.6.1. The cell has 170 sites, on a lattice from r²SCAN in our DFT code, with one mean-value k-point, a cutoff of 410 eV, a finer grid for the density than usual and the PAW files Ga_d_GW, O and P_GW. The start is the lowest state of this charge in an earlier search of many sites, shapes and spins, in r²SCAN and HSE06. Its relaxation is in the meta-GGA r²SCAN, as a closed shell. That state's bonds, charges and core levels are used to choose at most three atoms, within 5.5 Å of the defect. On that structure, r²SCAN, the screened hybrid HSE06 and the GGA PBEsol give each one's binding energy as the difference of two total energies (ΔSCF), without and with a whole core hole. Its electron leaves the cell, the valence electrons relax, and the atoms and the other core electrons are held. The hole has no spin, and there is no spin–orbit coupling. Such an energy holds a constant of the PAW file, so only its shift is given, from a reference in the same supercell. Our own code aligns each cell with the perfect one by its far atoms' core levels, and takes out the potential of a charged defect's images, as Kumagai and Oba's point charges (Phys. Rev. B 89, 195205) in the crystal's calculated static permittivity. Bader charges are from critic2, with the smooth valence density summed in the whole density's basins, so they can differ from all-electron ones. The warm-ups start from neutral atoms' density, which in a charged cell draws a harmless warning from VASP's mixer (BRMIX).", "definitions": "A positive shift is to a higher binding energy. It's that between two peaks of one sample, with one Fermi level, in the limit of few defects. A defect that moves the Fermi level also moves all the peaks together, which isn't counted. A charged defect's own potential is counted, with no screening by free carriers or by a nearby defect of the other sign. The initial-state part is from the Kohn–Sham core level in the ground state, and the screening part is the rest, which is negative where the electrons screen the hole better than at the reference. The final state is the one that an SCF with a closed shell reached, and there are no satellites, widths or intensities. Few atoms lie beside a dilute defect, so a shift doesn't show that its peak could be seen. A small v is a vacancy.", "lab_check": "This method missed its lab check, whose mark was a mean miss of 25%. On 36 shifts of a host's atom with one or two known bonds changed, r²SCAN's mean miss was 0.63 eV, or 56% of the measured shifts' mean size (59% in HSE06 and 52% in PBEsol). Of the 34 that were measured at 0.3 eV or more, it gave 33 the right sign and 1 almost no shift, but it gave the smaller shift of Si–H in silicon the wrong sign. All are lines of O, C, Si, Ge or As, so no metal's line was checked, and none was measured at a lone defect in a bulk crystal. They are of the same bond at a surface, at an interface or in a film, where its strain, screening and charge differ. Our shift was too large in 13 of the 14 where our defect was charged (mostly O–H), and too small in 15 of the 22 where it was neutral. On 6 shifts between two forms of a guest, mostly in heavily doped or implanted samples, r²SCAN's mean miss was 2.55 eV (89%), with every sign right. Most of that miss is from two shifts in SiO₂ between forms of opposite charge, which it made about 2.5 times too large.", "known_error": "In our tests in r²SCAN, a cell about twice as large moved 35 shifts at 16 charged defects by a mean 0.02 eV (1.5% of their mean size) and at most 0.08, and 12 shifts at 6 neutral ones by a mean 0.04 eV (6%) and at most 0.15, at a deep defect in silicon. A cutoff of 600 eV with harder PAW files for the light elements moved 20 shifts by a mean 0.01 eV (0.7%). Like atoms' core levels in the perfect cells differ by up to 0.04 eV, and mostly by under 0.01, so a shift of under 0.1 eV means little. Searching 47 defects again, with three times the random moves, found a state that was over 0.1 eV lower at 5 of their 154 stable charges (3%), all in oxides.", "notes": ["In our tests on a few gas molecules, the frozen core of this PAW file for P made P 2p shifts about 8% larger than all-electron ΔSCF's in PySCF."], "lines": [{"line": "P 2p", "atom": "P1", "which": "the defect's own P", "neighbours_in_r²SCAN": "1 O at 1.74 Å and 3 Ga at 2.22 to 2.24 Å", "Bader_charge_in_r²SCAN_e": 0.09, "against": "the line of P_Ga(+2) in the same crystal", "shift_eV": {"r²SCAN": -4.55, "HSE06": -4.54, "PBEsol": -4.09}, "agreement_between_methods": "The three methods agree on the sign. They span 0.46 eV, or 10% of their mean size.", "parts_in_r²SCAN_eV": {"initial_state": -3.65, "screening": -0.9}, "alignment_and_images_included_in_r²SCAN_eV": -0.21, "reference_sites_in_r²SCAN": [{"neighbours": "4 O at 1.55 to 1.57 Å", "Bader_charge_e": 3.76}]}, {"line": "Ga 2p", "atom": "Ga5", "which": "the Ga whose bonds the defect changes most, or one of several such, which is on or near a site of its own, 2.2 Å from the nearest part of the defect", "neighbours_in_r²SCAN": "5 O at 1.87 to 2.38 Å and 1 P at 2.24 Å", "Bader_charge_in_r²SCAN_e": 1.76, "against": "the line of Ga on the same kind of site in the perfect crystal", "shift_eV": {"r²SCAN": 0.26, "HSE06": 0.25, "PBEsol": 0.26}, "shift_from_the_mean_line_of_all_its_sites_eV": {"r²SCAN": 0.21, "HSE06": 0.2, "PBEsol": 0.2}, "agreement_between_methods": "The three methods agree on the sign. They span 0.01 eV, or 4% of their mean size.", "parts_in_r²SCAN_eV": {"initial_state": 0.62, "screening": -0.36}, "alignment_and_images_included_in_r²SCAN_eV": 0.37, "reference_sites_in_r²SCAN": [{"share": 0.5, "neighbours": "4 O at 1.84 to 1.87 Å", "Bader_charge_e": 1.91, "shift_from_the_mean_eV": 0.04}, {"is_this_atom's": true, "share": 0.5, "neighbours": "6 O at 1.94 to 2.08 Å", "Bader_charge_e": 2.0, "shift_from_the_mean_eV": -0.04}]}, {"line": "O 1s", "atom": "O2", "which": "the O whose bonds the defect changes most, or one of several such, which is on or near a site of its own, 1.7 Å from the nearest part of the defect", "neighbours_in_r²SCAN": "1 P at 1.74 Å and 2 Ga at 2.00 Å", "Bader_charge_in_r²SCAN_e": -1.39, "against": "the line of O on the same kind of site in the perfect crystal", "shift_eV": {"r²SCAN": 2.24, "HSE06": 2.27, "PBEsol": 2.12}, "shift_from_the_mean_line_of_all_its_sites_eV": {"r²SCAN": 2.36, "HSE06": 2.4, "PBEsol": 2.23}, "agreement_between_methods": "The three methods agree on the sign. They span 0.15 eV, or 7% of their mean size.", "parts_in_r²SCAN_eV": {"initial_state": 2.59, "screening": -0.35}, "alignment_and_images_included_in_r²SCAN_eV": 0.37, "reference_sites_in_r²SCAN": [{"share": 0.33, "neighbours": "4 Ga at 1.87 to 2.08 Å", "Bader_charge_e": -1.31, "shift_from_the_mean_eV": 0.1}, {"is_this_atom's": true, "share": 0.33, "neighbours": "3 Ga at 1.84 to 1.94 Å", "Bader_charge_e": -1.3, "shift_from_the_mean_eV": 0.12}, {"share": 0.33, "neighbours": "3 Ga at 1.84 to 1.94 Å", "Bader_charge_e": -1.3, "shift_from_the_mean_eV": -0.22}]}], "structure_in_r²SCAN": {"shape": "One P lies 0.57 Å from a 3-fold site of O, with 1 O at 1.74 Å and 3 Ga at 2.22 to 2.24 Å. The site of O that holds P is of kind 2 of 3, which has 3 Ga at 1.84 to 1.94 Å in the perfect crystal.", "largest_force_eV_per_Å": 0.03, "triplet_above_the_closed_shell_at_this_structure_and_k_point_eV": 3.12, "nearest_and_most_shifted_atoms": {"columns": "atom, x, y and z (Å from the defect's middle), Bader charge (e), and initial-state shift (eV; Ga 2p, O 1s and P 2p) from its own site in the perfect crystal, or for one of the defect's own atoms from its reference", "rows": ["P1 0.000 0.000 0.000 +0.09 -3.65", "O2 -0.381 -0.001 1.698 -1.39 +2.59", "Ga3 -1.155 1.692 -0.858 +1.67 +0.50", "Ga4 -1.149 -1.694 -0.862 +1.67 +0.50", "Ga5 2.194 -0.003 -0.426 +1.76 +0.62", "O6 1.799 1.680 1.214 -1.30 +0.06", "O7 1.807 -1.686 1.208 -1.30 +0.06", "O8 -2.466 -1.556 0.481 -1.30 +0.36", "O9 -2.471 1.563 0.483 -1.30 +0.36", "Ga10 0.489 -1.622 2.471 +1.90 +0.80", "Ga11 0.480 1.621 2.477 +1.90 +0.80", "O12 2.334 1.598 -1.441 -1.29 +0.48", "O13 2.337 -1.603 -1.440 -1.29 +0.47", "O14 -0.043 3.143 -0.597 -1.29 +0.17", "O15 -0.034 -3.144 -0.601 -1.29 +0.17", "Ga16 -2.693 0.005 1.823 +1.97 +0.79", "O17 0.732 -0.003 -3.275 -1.30 +0.61", "O18 3.850 -0.004 0.442 -1.30 +0.56", "O19 0.819 -1.491 4.236 -1.29 +0.52"]}, "references": {"P_Ga(+2)": "One P lies on a 4-fold site of Ga, with 4 O at 1.55 to 1.57 Å. The site of Ga that holds P is of kind 1 of 2, which has 4 O at 1.84 to 1.87 Å in the perfect crystal."}, "primitive_cell_Å": ["0.0000 3.0398 0.0000", "-1.3888 0.0000 5.6410", "6.1283 -1.5199 0.0022"], "supercell_matrix": [[-2, -2, -1], [-4, 1, 0], [1, -1, -2]], "nearest_image_Å": 12.6}, "run_times": ["r²SCAN relaxation in VASP, with core levels and a triplet's single point, 2 runs (170 atoms): 2,106 to 2,835 s each on 16 vCPUs (AMD EPYC).", "r²SCAN relaxation of the perfect cell in VASP, with core levels (170 atoms): 1,010 s on 16 vCPUs (AMD EPYC).", "r²SCAN single point in VASP, and its Bader charges in critic2, 3 runs (170 atoms): 614 to 824 s each on 16 vCPUs (AMD EPYC).", "r²SCAN single points without a core hole and with each, in VASP, from a semilocal warm-up, 4 runs (170 atoms): 857 to 2,180 s each on 16 vCPUs (AMD EPYC, Intel Xeon).", "HSE06 single point without a core hole, in VASP, from a semilocal warm-up, 3 runs (170 atoms): 1,941 to 2,408 s each on 16 vCPUs (AMD EPYC, Intel Xeon).", "HSE06 single point with a core hole, in VASP, from a semilocal warm-up, 9 runs (170 atoms): 2,048 to 3,300 s each on 16 vCPUs (AMD EPYC, Intel Xeon).", "PBEsol single points without a core hole and with each, in VASP, from a semilocal warm-up, 4 runs (170 atoms): 539 to 742 s each on 16 vCPUs (AMD EPYC).", "PBEsol single point without a core hole, in VASP, from a semilocal warm-up (170 atoms): 371 s on 16 vCPUs (AMD EPYC)."]}